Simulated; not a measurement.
{"formula": "C5H12CuIN2S", "space_group": "P-1", "property": "effective masses", "method": {"name": "r²SCAN+rVV10 without spin–orbit coupling or phonons, as the bare bands' conductivity masses, averaged over each edge's carriers at 300 K", "program": "The DFT code and BoltzTraP2 26.3.1"}, "notes": ["A carrier's mass is the harmonic mean over directions.", "The distance to the next band is the least at one k-point, among the states within 0.1 eV of the edge.", "A density-of-states mass gives the effective density of states at 300 K, and can lie under the conductivity mass where a band isn't parabolic.", "Values are capped at 50 mₑ. A heavier mass is only rough, and the interpolation's noise can make it far too light.", "Coordinates of k are in the reciprocal axes of the conventional cell.", "The remaining notes are on the crystal's structure and ground state.", "r²SCAN binds monovalent Cu in halides too weakly against divalent Cu and the metal, by 0.3 to 0.5 eV for each Cu atom in our tests against measurement. So it makes the real CuCl, CuBr and CuI unstable, and halides with less Cu too stable.", "r²SCAN+rVV10 puts Cu's and Ag's filled d levels too high, so such a compound's gap is typically 0.6 to 1.1 eV too narrow, and can close."], "caution": "Some of these results are doubtful; see the notes after them.", "values": {"electron_mass_mₑ": 2.7, "electron_masses_by_direction_mₑ": {"at 18° from the normal to the bc plane": 1.7, "at 21° from c": 2.7, "at 4° from b": 7.0}, "electron_density_of_states_mass_mₑ": 2.3, "effective_density_of_conduction_states_at_300_K_per_cm3": 8.6e+19, "conduction_bottom_at": "Γ", "distance_to_the_next_conduction_band_eV": 0.07, "hole_mass_mₑ": 4.7, "hole_masses_by_direction_mₑ": {"at 9° from a": 2.1, "at 9° from b": 7.0, "normal to the ab plane": "over 50"}, "hole_density_of_states_mass_mₑ": 5.0, "effective_density_of_valence_states_at_300_K_per_cm3": 2.8e+20, "valence_top_at": "zone-boundary point k = (0.5, 0, 0)", "distance_to_the_next_valence_band_eV": 0.02}, "structure": {"cell": {"a": 5.83, "b": 7.523, "c": 11.265, "alpha": 103.65, "beta": 94.93, "gamma": 89.76}, "sites": [["N", "2i", 0.0206, 0.3124, 0.1802], ["N", "2i", 0.1046, 0.2019, 0.5711], ["H", "2i", 0.0109, 0.969, 0.8256], ["H", "2i", 0.029, 0.4075, 0.8147], ["H", "2i", 0.0589, 0.2531, -0.0095], ["H", "2i", 0.0612, 0.3789, 0.3736], ["H", "2i", 0.2312, 0.8299, 0.7531], ["H", "2i", 0.231, 0.88, 0.9164], ["H", "2i", 0.2406, 0.5105, 0.7468], ["H", "2i", 0.241, 0.5622, 0.9103], ["H", "2i", 0.272, 0.4065, 0.0848], ["H", "2i", 0.2804, 0.1671, 0.0811], ["H", "2i", 0.2793, 0.4701, 0.3017], ["H", "2i", 0.2734, 0.2305, 0.3], ["Cu", "2i", 0.4057, 0.1073, 0.5977], ["C", "2i", 0.088, 0.7919, 0.467], ["C", "2i", 0.1243, 0.8547, 0.8297], ["C", "2i", 0.1343, 0.5299, 0.8235], ["C", "2i", 0.1696, 0.2825, 0.076], ["C", "2i", 0.1705, 0.3512, 0.298], ["S", "2i", 0.3566, 0.7818, 0.5235], ["I", "2i", 0.4166, 0.8146, 0.1743]], "relaxed_in": "r²SCAN+rVV10", "starting_structure": "a measured one from the Crystallography Open Database"}, "ground_state": {"method": "r²SCAN+rVV10", "program": "dft", "energy_above_hull_meV_per_atom": 159, "magnetic_order": "none"}, "notes_on_the_results": {"notes": ["Holes, whose edge lies at the zone-boundary point k = (0.5, 0, 0): 2.09 mₑ at 9° from a, 6.97 at 9° from b and 100 normal to the ab plane, with a harmonic mean of 4.75. Their density-of-states mass, with all bands and valleys, is 5.03 mₑ. At the edge's own wavevector, the next band lies 0.06 eV lower. Among the states within 0.1 eV of the edge, that vertical distance falls to about 0.02 eV.", "The remaining notes are on the crystal's structure and ground state.", "Its volume ends 7% smaller than in the measured structure from which it began. The calculation leaves out thermal and zero-point expansion."], "on_the_method": {"known_error": "We have no test on bands as narrow as its holes', whose masses depend strongly on the functional, and whose real carriers often hop as small polarons, while in our tests the electrons' masses of 12 semiconductors were 8% off HSE06's."}}, "run_times": {"this_property": ["r²SCAN+rVV10 single point with band energies, 5 runs (44 atoms, 24 k-points): from 15 s (bands at 61 k-points) to 51 s (bands at 320 k-points) on 16 vCPUs (AMD EPYC), summing to 2.8 min.", "BoltzTraP2, band interpolation and Boltzmann transport (44 atoms, 6 bands, 442 irreducible k-points): 5 s on 4 vCPUs (AMD EPYC).", "Together these used 44 vCPU-minutes."]}}